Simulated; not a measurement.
{"formula": "La3CuSiSe7", "space_group": "P6_3", "property": "point defect", "of": {"defect": "interstitial H"}, "method": {"name": "HSE06 supercell at one k-point, with the atoms held where r²SCAN+rVV10 left them after a search in PBEsol, and corrected for its size", "program": "VASP 6.6.1, with our DFT code for the band gap and the permittivities, and pydefect 0.10.1 for the correction", "known_error": "Hydrogen's levels were 0.09 eV from measured ones on average in eight semiconductors."}, "notes": ["Charges from +1 to −1 were calculated, in a supercell of 48 atoms whose images lie 10.7 Å apart. There, at one mean-value k-point, away from Γ, VASP relaxed twelve defect structures with PBEsol, and then, with r²SCAN+rVV10, the best at each charge that the defect held. A relaxation stops, often at its first step in the second functional, once it is predicted to gain under 4 meV more in the first or 8 meV in the second, and that gain is counted. One that runs out of steps may have up to 50 meV left. The size correction (after Kumagai and Oba) uses a static permittivity of 14.6 to 15.7 by axis.", "Only its likeliest places were calculated, so a lower one may have been missed. Only the nearest neighbours are listed, so longer bonds may be left out.", "The remaining notes are on the crystal's structure and ground state.", "r²SCAN+rVV10 puts Cu's and Ag's filled d levels too high, so such a compound's gap is typically 0.6 to 1.1 eV too narrow, and can close."], "caution": "Some of these results are doubtful; see the notes after them.", "values": {"host_band_gap_eV": 2.27, "stable_charges": null, "transition_levels": [{"charges": "+1/-1", "above_valence_band_eV": null, "below_conduction_band_eV": null}]}, "structure": {"cell": {"a": 10.713, "c": 6.099}, "sites": [["La", "6c", 0.1281, 0.3565, 0], ["Cu", "2a", 0, 0, 0.4748], ["Si", "2b", "1/3", "2/3", 0.5874], ["Se", "2b", "1/3", "2/3", 0.2191], ["Se", "6c", 0.0899, 0.2516, 0.4855], ["Se", "6c", 0.1079, 0.5837, 0.7292]], "relaxed_in": "r²SCAN+rVV10", "starting_structure": "a calculated one from the Materials Project"}, "ground_state": {"method": "r²SCAN+rVV10", "program": "our DFT code", "energy_above_hull_meV_per_atom": 0, "magnetic_order": "none"}, "notes_on_the_results": {"notes": ["VASP then ran HSE06 on two of the defect's structures and on the perfect cell, with the atoms held. Those are the states that were stable in r²SCAN or might become so, and the hybrid hasn't tested any other charge. The valence-band top is the perfect cell's highest level, moved by r²SCAN's step from its k-point to the true top, and the gap of 2.3 eV is HSE06's by our DFT code.", "As the Fermi level rises through the gap, the defect's charge seems to go from +1 to −1. (+1/−1) isn't settled: at a charge of 0, the search for a trapped hole found only one that has at most a quarter of its orbital on any one atom, and whose depth this method can't give. Such a carrier can still be a small polaron that one atom shares with its neighbours. By r²SCAN or r²SCAN+rVV10, with the self-interaction taken out, most that we examined had over two thirds of their orbital on seven atoms. Whatever that state's energy, the charges +1 and −1 cross 1.02 eV above the valence-band top and 1.25 eV below the conduction-band bottom, so the acceptor level is at least that deep. The charge of +1 may not be stable at all, since the state at a charge of 0 may lie lower.", "Counting from the valence-band top, the study from r²SCAN+rVV10's energies, in the same gap, has (+1/−1) unsettled at 1.02 eV.", "At a charge of +1, it has 1 Se at 1.66 Å and 2 Cu at 1.76 to 1.97 Å. At a charge of −1, it has 2 La at 2.20 Å.", "Much of the conduction-band bottom lies on La, whose 4f levels r²SCAN+rVV10 misplaces, so the defect's levels are less sure than usual."]}, "run_times": {"this_property": ["Our DFT code, r²SCAN single point (24 atoms, 36 k-points): 43 s on 4 vCPUs (AMD EPYC).", "Our DFT code, r²SCAN single point (24 atoms, 96 k-points): 17 s on 16 vCPUs (AMD EPYC).", "Our DFT code, r²SCAN single point with band energies, 2 runs (24 atoms, 36 k-points): 35 s (bands at 37 k-points) and 36 s (bands at 27 k-points) on 16 vCPUs (AMD EPYC).", "Our DFT code, HSE06 single point with band energies (24 atoms, 36 k-points, bands at 3 k-points): 6.8 min on 32 vCPUs (AMD EPYC).", "Our DFT code, r²SCAN single point with band energies (24 atoms, 45 k-points, bands at 4 k-points): 44 s on 4 vCPUs (AMD EPYC).", "Our DFT code, r²SCAN DFPT Γ-point phonons, permittivity and Born charges with their ground state (24 atoms, 45 k-points, further k-points of its own for the field's response): 3.4 min on 16 vCPUs (AMD EPYC).", "pydefect, finite-size charge corrections, 23 runs: 2 to 3 s each on 4 vCPUs (AMD EPYC), summing to 53 s.", "Its runs, timed or not, include those on the perfect crystal, and the semilocal search for the defect's structures."]}}